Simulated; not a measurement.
{"series": "on α-cristobalite SiO₂(101) with 4.9 single silanols per nm²: first SbCl₃ binds at O–H and loses Cl as HCl; and in this step H₂O replaces the grafted group's Cl with OH, releasing HCl, with or without a helper, whose own adsorption counts in energies from the gas", "what_changes": "the helping molecule", "about": "These values are gathered from the members' own records, and the series may have further members that aren't given here. A pair of members is compared in the methods that have both. The methods disagree on it if two put it in opposite orders, each by more than any stated margin, and it's otherwise too close to tell if one is within that margin. Signs are counted likewise. A percentage is null where the mean size is within the margin. Agreement between methods doesn't show that they're right.", "quantities": [{"quantity": "the largest rise on the whole way from the reactants to the products, any desorption included, in eV", "methods_and_checks": ["Plane-wave PAW DFT on slabs in the DFT code, with no zero-point terms. A learned potential proposed the structures, r²SCAN+rVV10 converged them, and any other method is a single point on those. This sort of step missed our check against measurements. Against 4 measured apparent activation energies, of silanes with silica's OH and of water with Al–CH₃, with zero-point terms added, r²SCAN+rVV10 was off by 0.27 eV on average (31% of their mean size), and too low in 2. On the same structures the error was 0.26 eV (30%) in HSE06-D3(BJ), 0.28 eV (33%) in rev-vdW-DF2, 0.48 eV (56%) in RPBE. Of 5 differences over 0.3 eV between those cases, r²SCAN+rVV10 had the right sign in 3, and was off by 0.45 eV (55%) on average. One reference was measured in supercritical CO₂, and one is our slope through two measured rates. No barrier of a metal precursor, or on a nitride, was checked. As a rough test of energies, one molecule's ligand exchanges in r²SCAN+rVV10 released this share of a whole cycle's measured heat, which includes the film's condensation: 72% for Al₂O₃. RPBE has no dispersion term, so can put a state that dispersion binds, as it does a large adsorbed molecule, far too high. The methods' agreement is therefore also counted without it. A value “on a cluster” is a hybrid's on the slab, corrected to the named method on a cluster that is cut from it, and so isn't independent of that hybrid's."], "members": [{"member": "none", "note": "Its own record lists a doubt.", "r²SCAN+rVV10": 1.21, "CCSD(T) on a cluster": 1.13, "HSE06-D3(BJ)": 1.27, "rev-vdW-DF2": 1.17, "RPBE": 0.83, "ωB97M-V": 1.15}, {"member": "one H₂O from the gas, which passes the proton on", "note": "Its own record lists a doubt.", "r²SCAN+rVV10": 1.85, "CCSD(T) on a cluster": 1.68, "HSE06-D3(BJ)": 1.88, "rev-vdW-DF2": 1.77, "RPBE": 1.16, "ωB97M-V": 1.7}], "agreement": {"margin": 0.03, "all methods but CCSD(T) on a cluster and RPBE": {"on_each_member's_sign": {"agree": 2, "disagree": 0}, "on_each_pair's_order": {"agree": 1, "disagree": 0}}, "all methods": {"on_each_member's_sign": {"agree": 2, "disagree": 0}, "on_each_pair's_order": {"agree": 1, "disagree": 0}}, "HSE06-D3(BJ) against r²SCAN+rVV10": {"on_each_member's_sign": {"agree": 2, "disagree": 0}, "on_each_pair's_order": {"agree": 1, "disagree": 0}, "mean_difference": 0.045, "mean_absolute_difference_as_percent_of_the_mean_size": 2.9, "mean_absolute_difference_in_changes_between_members_as_percent_of_their_mean_size": 4.7}, "rev-vdW-DF2 against r²SCAN+rVV10": {"on_each_member's_sign": {"agree": 2, "disagree": 0}, "on_each_pair's_order": {"agree": 1, "disagree": 0}, "mean_difference": -0.06, "mean_absolute_difference_as_percent_of_the_mean_size": 3.9, "mean_absolute_difference_in_changes_between_members_as_percent_of_their_mean_size": 6.3}, "ωB97M-V against r²SCAN+rVV10": {"on_each_member's_sign": {"agree": 2, "disagree": 0}, "on_each_pair's_order": {"agree": 1, "disagree": 0}, "mean_difference": -0.105, "mean_absolute_difference_as_percent_of_the_mean_size": 6.9, "mean_absolute_difference_in_changes_between_members_as_percent_of_their_mean_size": 14.1}, "CCSD(T) on a cluster against r²SCAN+rVV10": {"on_each_member's_sign": {"agree": 2, "disagree": 0}, "on_each_pair's_order": {"agree": 1, "disagree": 0}, "mean_difference": -0.125, "mean_absolute_difference_as_percent_of_the_mean_size": 8.2, "mean_absolute_difference_in_changes_between_members_as_percent_of_their_mean_size": 14.1}, "RPBE against r²SCAN+rVV10": {"on_each_member's_sign": {"agree": 2, "disagree": 0}, "on_each_pair's_order": {"agree": 1, "disagree": 0}, "mean_difference": -0.535, "mean_absolute_difference_as_percent_of_the_mean_size": 35.0, "mean_absolute_difference_in_changes_between_members_as_percent_of_their_mean_size": 48.4}}}, {"quantity": "the adsorption energy, in eV", "methods_and_checks": ["Plane-wave PAW DFT on slabs in the DFT code, with no zero-point terms. A learned potential proposed the structures, r²SCAN+rVV10 converged them, and any other method is a single point on those. This sort of step missed our check against measurements. Against 4 measured apparent activation energies, of silanes with silica's OH and of water with Al–CH₃, with zero-point terms added, r²SCAN+rVV10 was off by 0.27 eV on average (31% of their mean size), and too low in 2. On the same structures the error was 0.26 eV (30%) in HSE06-D3(BJ), 0.28 eV (33%) in rev-vdW-DF2, 0.48 eV (56%) in RPBE. Of 5 differences over 0.3 eV between those cases, r²SCAN+rVV10 had the right sign in 3, and was off by 0.45 eV (55%) on average. One reference was measured in supercritical CO₂, and one is our slope through two measured rates. No barrier of a metal precursor, or on a nitride, was checked. As a rough test of energies, one molecule's ligand exchanges in r²SCAN+rVV10 released this share of a whole cycle's measured heat, which includes the film's condensation: 72% for Al₂O₃. RPBE has no dispersion term, so can put a state that dispersion binds, as it does a large adsorbed molecule, far too high. The methods' agreement is therefore also counted without it. A value “on a cluster” is a hybrid's on the slab, corrected to the named method on a cluster that is cut from it, and so isn't independent of that hybrid's."], "members": [{"member": "none", "note": "Its own record lists a doubt.", "r²SCAN+rVV10": -0.78, "CCSD(T) on a cluster": -0.7, "HSE06-D3(BJ)": -0.76, "rev-vdW-DF2": -0.74, "RPBE": -0.38, "ωB97M-V": -0.71}, {"member": "one H₂O from the gas, which passes the proton on", "note": "Its own record lists a doubt.", "r²SCAN+rVV10": -1.31, "CCSD(T) on a cluster": -1.15, "HSE06-D3(BJ)": -1.25, "rev-vdW-DF2": -1.21, "RPBE": -0.65, "ωB97M-V": -1.16}], "agreement": {"margin": 0.03, "all methods but CCSD(T) on a cluster and RPBE": {"on_each_member's_sign": {"agree": 2, "disagree": 0}, "on_each_pair's_order": {"agree": 1, "disagree": 0}}, "all methods": {"on_each_member's_sign": {"agree": 2, "disagree": 0}, "on_each_pair's_order": {"agree": 1, "disagree": 0}}, "HSE06-D3(BJ) against r²SCAN+rVV10": {"on_each_member's_sign": {"agree": 2, "disagree": 0}, "on_each_pair's_order": {"agree": 1, "disagree": 0}, "mean_difference": 0.04, "mean_absolute_difference_as_percent_of_the_mean_size": 3.8, "mean_absolute_difference_in_changes_between_members_as_percent_of_their_mean_size": 7.5}, "rev-vdW-DF2 against r²SCAN+rVV10": {"on_each_member's_sign": {"agree": 2, "disagree": 0}, "on_each_pair's_order": {"agree": 1, "disagree": 0}, "mean_difference": 0.07, "mean_absolute_difference_as_percent_of_the_mean_size": 6.7, "mean_absolute_difference_in_changes_between_members_as_percent_of_their_mean_size": 11.3}, "ωB97M-V against r²SCAN+rVV10": {"on_each_member's_sign": {"agree": 2, "disagree": 0}, "on_each_pair's_order": {"agree": 1, "disagree": 0}, "mean_difference": 0.11, "mean_absolute_difference_as_percent_of_the_mean_size": 10.5, "mean_absolute_difference_in_changes_between_members_as_percent_of_their_mean_size": 15.1}, "CCSD(T) on a cluster against r²SCAN+rVV10": {"on_each_member's_sign": {"agree": 2, "disagree": 0}, "on_each_pair's_order": {"agree": 1, "disagree": 0}, "mean_difference": 0.12, "mean_absolute_difference_as_percent_of_the_mean_size": 11.5, "mean_absolute_difference_in_changes_between_members_as_percent_of_their_mean_size": 15.1}, "RPBE against r²SCAN+rVV10": {"on_each_member's_sign": {"agree": 2, "disagree": 0}, "on_each_pair's_order": {"agree": 1, "disagree": 0}, "mean_difference": 0.53, "mean_absolute_difference_as_percent_of_the_mean_size": 50.7, "mean_absolute_difference_in_changes_between_members_as_percent_of_their_mean_size": 49.1}}}, {"quantity": "the reaction energy, in eV", "methods_and_checks": ["Plane-wave PAW DFT on slabs in the DFT code, with no zero-point terms. A learned potential proposed the structures, r²SCAN+rVV10 converged them, and any other method is a single point on those. This sort of step missed our check against measurements. Against 4 measured apparent activation energies, of silanes with silica's OH and of water with Al–CH₃, with zero-point terms added, r²SCAN+rVV10 was off by 0.27 eV on average (31% of their mean size), and too low in 2. On the same structures the error was 0.26 eV (30%) in HSE06-D3(BJ), 0.28 eV (33%) in rev-vdW-DF2, 0.48 eV (56%) in RPBE. Of 5 differences over 0.3 eV between those cases, r²SCAN+rVV10 had the right sign in 3, and was off by 0.45 eV (55%) on average. One reference was measured in supercritical CO₂, and one is our slope through two measured rates. No barrier of a metal precursor, or on a nitride, was checked. As a rough test of energies, one molecule's ligand exchanges in r²SCAN+rVV10 released this share of a whole cycle's measured heat, which includes the film's condensation: 72% for Al₂O₃. RPBE has no dispersion term, so can put a state that dispersion binds, as it does a large adsorbed molecule, far too high. The methods' agreement is therefore also counted without it. A value “on a cluster” is a hybrid's on the slab, corrected to the named method on a cluster that is cut from it, and so isn't independent of that hybrid's."], "members": [{"member": "none", "note": "Its own record lists a doubt.", "r²SCAN+rVV10": 0.31, "HSE06-D3(BJ)": 0.4, "rev-vdW-DF2": 0.33, "RPBE": 0.33, "ωB97M-V": 0.34}, {"member": "one H₂O from the gas, which passes the proton on", "note": "Its own record lists a doubt.", "r²SCAN+rVV10": 0.31, "HSE06-D3(BJ)": 0.41, "rev-vdW-DF2": 0.32, "RPBE": 0.34, "ωB97M-V": 0.34}], "agreement": {"margin": 0.03, "all methods but RPBE": {"on_each_member's_sign": {"agree": 2, "disagree": 0}, "on_each_pair's_order": {"agree": 0, "disagree": 0, "too_close_to_tell": 1}}, "all methods": {"on_each_member's_sign": {"agree": 2, "disagree": 0}, "on_each_pair's_order": {"agree": 0, "disagree": 0, "too_close_to_tell": 1}}, "HSE06-D3(BJ) against r²SCAN+rVV10": {"on_each_member's_sign": {"agree": 2, "disagree": 0}, "on_each_pair's_order": {"agree": 0, "disagree": 0, "too_close_to_tell": 1}, "mean_difference": 0.095, "mean_absolute_difference_as_percent_of_the_mean_size": 30.6, "mean_absolute_difference_in_changes_between_members_as_percent_of_their_mean_size": null}, "rev-vdW-DF2 against r²SCAN+rVV10": {"on_each_member's_sign": {"agree": 2, "disagree": 0}, "on_each_pair's_order": {"agree": 0, "disagree": 0, "too_close_to_tell": 1}, "mean_difference": 0.015, "mean_absolute_difference_as_percent_of_the_mean_size": 4.8, "mean_absolute_difference_in_changes_between_members_as_percent_of_their_mean_size": null}, "ωB97M-V against r²SCAN+rVV10": {"on_each_member's_sign": {"agree": 2, "disagree": 0}, "on_each_pair's_order": {"agree": 0, "disagree": 0, "too_close_to_tell": 1}, "mean_difference": 0.03, "mean_absolute_difference_as_percent_of_the_mean_size": 9.7, "mean_absolute_difference_in_changes_between_members_as_percent_of_their_mean_size": null}, "RPBE against r²SCAN+rVV10": {"on_each_member's_sign": {"agree": 2, "disagree": 0}, "on_each_pair's_order": {"agree": 0, "disagree": 0, "too_close_to_tell": 1}, "mean_difference": 0.025, "mean_absolute_difference_as_percent_of_the_mean_size": 8.1, "mean_absolute_difference_in_changes_between_members_as_percent_of_their_mean_size": null}}}]}